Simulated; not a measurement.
{"formula": "HfZrN2", "space_group": "P6_3/mmc", "property": "relaxed structure and formation energy", "method": {"name": "r²SCAN", "program": "dft", "known_error": "On compounds other than oxides and halides in our tests, it missed measured formation enthalpies by 0.06 eV per atom and volumes by 1.6% on average. Its competing phases and elements may have used any of our builds. Put on one zero, their energies agreed within 0.13 meV per atom in nine of ten, but about one magnetic run in fifty ended in another state."}, "notes": ["A learned potential took the relaxation's first steps, and DFT finished it. No distortion of lower symmetry was looked for, except any that an order of spins or orbitals brings, so the crystal may be unstable against one.", "The values with spin–orbit coupling rest on a further run, with no atom moved. All the others leave it out.", "The hull is built from a list of measured and predicted phases of these elements, in the same method. Most of those were relaxed by a learned potential and then loosely by DFT, which in a few left the potential's cell as it was.", "In our tests the cohesive energies of 22 transition metals missed by 0.4 eV per atom on average, and a compound carries its elements' errors in proportion.", "The states at the Fermi level are averaged over about 0.1 eV.", "The formation energy is relative to hcp Hf, ω-Zr (lower in r²SCAN than its usual form) and N₂ molecules."], "caution": "Some of these results are doubtful; see the notes after them.", "values": {"formation_energy_eV_per_atom": -1.97, "energy_above_hull_meV_per_atom": 0, "cohesive_energy_eV_per_atom": 7.38, "band_gap_eV": 0.0, "states_at_fermi_level_per_eV_per_atom": 0.06, "unenhanced_sommerfeld_coefficient_mJ_per_K2_per_mol_of_atoms": 0.14, "density_g_per_cm3": 10.4, "volume_Å3_per_atom": 11.88, "magnetic_order": "none", "formation_energy_with_spin_orbit_eV_per_atom": -1.968, "band_gap_with_spin_orbit_eV": 0.0, "states_at_fermi_level_with_spin_orbit_per_eV_per_atom": 0.06, "dimensions_of_bonding": 3, "is_polar": false, "nearest_neighbours_Å": {"Hf–N": 2.22, "Zr–N": 2.35}, "neighbours": {"Hf": "6 N at 2.22 Å, 6 Hf at 3.19 Å and 6 Zr at 3.26 Å [HfN₆ octahedron]", "Zr": "6 N at 2.35 Å, 6 Zr at 3.19 Å and 6 Hf at 3.26 Å [ZrN₆ trigonal prism]", "N": "3 Hf at 2.22 Å and 3 Zr at 2.35 Å"}, "lowest_mixture_of_other_formulas": [{"formula": "HfN", "space_group": "P6_3/mmc", "share_of_atoms": 0.5, "formation_energy_eV_per_atom": -1.918, "structure_is_from": "OQMD"}, {"formula": "ZrN", "space_group": "P6_3/mmc", "share_of_atoms": 0.5, "formation_energy_eV_per_atom": -1.953, "structure_is_from": "our own calculations"}], "energy_above_that_mixture_meV_per_atom": -34}, "structure": {"cell": {"a": 3.193, "c": 10.766}, "sites": [["Hf", "2a", 0, 0, 0], ["Zr", "2c", "1/3", "2/3", 0.25], ["N", "4f", "1/3", "2/3", 0.6151]], "relaxed_in": "r²SCAN", "before_relaxation": {"source": "a calculated one from the Alexandria database", "space_group": "P6_3/mmc", "cell": {"a": 3.206, "c": 10.804}, "sites": [["Hf", "2a", 0, 0, 0], ["Zr", "2c", "1/3", "2/3", 0.25], ["N", "4f", "1/3", "2/3", 0.6154]]}}, "notes_on_the_results": {"notes": ["Through its 6 N, Hf shares edges with 6 Hf and 6 Zr, and corners with 6 Zr. Through its 6 N, Zr shares edges with 6 Hf and 6 Zr, and corners with 6 Hf.", "The HfN in the mixture lies 39 meV per atom below a measured form, which is in space group Fm-3m (COD 1539063).", "The ZrN in the mixture lies 16 meV per atom below a measured form, which is in space group Fm-3m (COD 1538058).", "Another structure of this formula, one from the Materials Project in space group R-3m, lies 50 meV per atom above the crystal.", "The relaxed crystal is itself among the listed phases, one from Alexandria.", "No lower state came from starting with parallel spins.", "It has no gap, as the valence and conduction bands overlap, by at least 0.40 eV.", "With spin–orbit coupling it has no gap, as the valence and conduction bands overlap by at least 0.40 eV. Without it there is none, as they overlap by at least 0.40 eV. The two overlaps come from different k-points, so a change in them needn't all be the coupling's.", "Its bands, in r²SCAN, touch or overlap only slightly, and that functional can close a real gap."]}, "run_times": {"relaxation_and_ground_state": ["The learned potential PET-MAD, first guess at the structure, which DFT may not use (8 atoms): 12 s on 4 vCPUs (AMD EPYC).", "r²SCAN single point, 5 runs (8 atoms): from 6 s (484 k-points, spin-polarised, light settings) to 11 s (1,280 k-points) on 4 vCPUs (AMD EPYC), summing to 38 s.", "r²SCAN relaxation (8 atoms, 576 k-points, 5 steps): 11 s on 4 vCPUs (AMD EPYC).", "r²SCAN single point with band energies, 2 runs (8 atoms, 576 k-points): 9 s (bands at 18 k-points) and 11 s (bands at 204 k-points) on 4 vCPUs (AMD EPYC).", "r²SCAN single point with band energies (8 atoms, 576 k-points, bands at 621 k-points): 8 s on 16 vCPUs (AMD EPYC).", "r²SCAN single point with density of states (8 atoms, 243 k-points, 1,944-point k-mesh for the density of states): 9 s on 4 vCPUs (AMD EPYC).", "r²SCAN+SOC single point with density of states (8 atoms, 243 k-points, 1,944-point k-mesh for the density of states): 10 s on 16 vCPUs (AMD EPYC).", "r²SCAN+SOC single point with band energies (8 atoms, 243 k-points, bands at 10 k-points): 11 s on 4 vCPUs (AMD EPYC).", "Together these used 12 vCPU-minutes."]}}